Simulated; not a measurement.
{"formula": "Ag2In2TeSe3", "space_group": "C2", "property": "second-order optical susceptibility", "method": {"name": "r²SCAN perturbation theory to third order, for the electrons at low frequency with the ions held, on the structure from r²SCAN+rVV10", "program": "The DFT code, with our own scripts for the figures over directions", "known_error": "The error of these figures isn't known, since our tests against measurement counted no such run."}, "notes": ["The response has local fields but no excitons, and keeps r²SCAN's own gap, which is about 0.4 eV on its k-mesh, though a mesh can miss the band edges.", "The values leave out spin–orbit coupling.", "The remaining notes are on the crystal's structure and ground state.", "r²SCAN+rVV10 puts Cu's and Ag's filled d levels too high, so such a compound's gap is typically 0.6 to 1.1 eV too narrow, and can close."], "caution": "Some of these results are doubtful; see the notes after them.", "structure": {"cell": {"a": 13.485, "b": 6.165, "c": 6.248, "beta": 116.81}, "sites": [["Ag", "4c", 0.1331, 0, 0.8679], ["In", "4c", 0.1272, 0.5196, 0.3848], ["Te", "2a", 0, 0.2526, 0], ["Se", "2b", 0, 0.7603, 0.5], ["Se", "4c", 0.2507, 0.2659, 0.7412]], "relaxed_in": "r²SCAN+rVV10", "starting_structure": "a calculated one from the Open Quantum Materials Database"}, "values": {"powder_d_pm_per_V": null, "largest_d_with_pump_and_harmonic_polarised_alike_pm_per_V": null}, "ground_state": {"method": "r²SCAN+rVV10", "program": "dft", "energy_above_hull_meV_per_atom": 8, "magnetic_order": "none"}, "notes_on_the_results": {"notes": ["This run failed a check, so its figures are only in these notes, as calculated, and aren't given as values. In r²SCAN+rVV10 the least direct gap is only 0.41 eV, under our limit of 0.7 eV, below which a response of third order depends strongly on the gap, and may not be converged.", "d = χ⁽²⁾/2 in pm/V, with x along a, y along b and z normal to both: d₂₃ = −75.2, d₁₄ = −55.2, d₁₆ = +42.3, d₂₂ = −11.5, and symmetry gives the rest.", "Kurtz and Perry's root mean square over orientations, as for a powder, is 70.5 pm/V. With the pump and its harmonic polarised alike, d reaches 114 pm/V, at θ = 41° from z and φ = 63° from x.", "The electrons' refractive index at low frequency is 2.943 for light polarised at θ = 28° from z and φ = 180° from x; 2.961 along b; 3.000 at θ = 62° from z and φ = 0° from x (x lies along a, and z is normal to a and b). Miller's ratio, the powder's d over the cube of the mean susceptibility of 7.81, is 0.148 pm/V. The run bounds its own numerical error at 0.17 pm/V in an entry of d."]}, "run_times": {"this_property": ["r²SCAN DFPT Raman tensors and χ⁽²⁾ with their ground state (8 atoms, 4×4×4 k-mesh, 7×7×7 k-mesh for the density and further k-points of its own for the field's response): 16 min on 16 vCPUs (AMD EPYC)."]}}